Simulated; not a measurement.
{"step": "Al(C2H5)F* → AlF* + C2H5*", "face": "Al₃Ti(110)", "about": "Part of a network of reactions for the thermal atomic layer deposition of Al3Ti on itself. The slab was cut from the crystal at rev-vdW-DF2's lattice (a = 3.833, c = 8.610 Å), and is 8.1 Å thick, with its lowest 57% of atoms held and Al outermost. In rev-vdW-DF2 it had the lowest surface energy of 23 endings of 9 low-index faces that aren't polar, each in its smallest cell, at chemical potentials midway between those of the film's equilibria with its two neighbouring solids. In rev-vdW-DF2's tests of this slab with Cl, CO and an adatom, a finer k-mesh than the energies' moved an energy of adsorption by up to 0.03 eV (1.9%), a wider cell (where the site was the same) by 0.007 eV (0.5%), and more held layers by 0.07 eV (4.5%), where the percentages are of those energies' mean size.", "method": "Plane-wave PAW DFT in our DFT code. rev-vdW-DF2 made the structures and vibrations, from starts that learned potentials proposed, and r²SCAN+rVV10, optB88-vdW and RPBE are single points on those structures. optB88-vdW is close kin to rev-vdW-DF2, so their agreement shows little, and RPBE has no dispersion, so it binds large fragments too weakly. A star marks what is adsorbed. Each fragment is alone in its cell on a clean face, where a film that grows is crowded and rough. Energies are electronic, with no zero-point energy unless they say so. The slab is Al66Ti18, with its lowest 48 atoms held, in a cell of 1.40 nm² by 25 Å, with a dipole correction. Its k-mesh is 2×2 shifted for structures and 3×3 shifted for energies, which are extrapolated from a Gaussian smearing of 0.2 eV. Each energy had a search for lower electronic states. rev-vdW-DF2's also tested for a magnet, and the other methods have spin only where it found one. Wavenumbers are with the slab held still, so by the reduced mass the stretch of a bond to one of its atoms is too low, by up to about half where that atom is much the lighter. Reactants and products are each at their lowest found, and apart, from runs that aren't among those timed here. Atoms count as bonded within 1.22 times the sum of their covalent radii plus 0.1 Å, and hollows of different stacking aren't told apart.", "search": "The learned potential PET-MAD began 18 scans and 40 guesses with the bonds half made, and refined the lowest, which it also tried at 24 other places. Another learned potential climbed from 32 copies of the lowest tops. DFT tried 3 of the lowest paths, and a lower one may exist. Moves between sites and conformers are taken to be faster than the step. One calculator jumped between all these structures, which is the likely cause of any warning on its trajectory's energy.", "known_errors": ["Against 15 barriers of small molecules on Ru, Rh, Ir and NiAl, derived from measurements (three are those of functionals that match molecular beams, one of them RPBE), the mean absolute error was 0.41 eV (46% of the mean size) in rev-vdW-DF2, 0.50 (55%) in r²SCAN+rVV10, 0.35 (39%) in optB88-vdW and 0.16 (18%) in RPBE. On average rev-vdW-DF2 put the 7 from the gas 0.56 eV (77%) too low, the 5 splittings on the surface 0.29 eV (31%) too low and the 3 recombinations 0.28 eV (22%) too high. In rev-vdW-DF2, 29 differences between them of over 0.2 eV (0.87 on average) were 58% off, and 86% had the right sign. So rev-vdW-DF2 missed our pass mark (0.2 eV and 25%, with differences under 50% off and 85% right in sign). RPBE met it. Trends between faces are barely tested. No measured case had a halogen, a precursor or a large ligand, or was on Mo or a silicide.", "In all 26 whole reactions that were checked against tabulated enthalpies (of metal halides, carbonyls and RuO₄), all four methods put the way from the gaseous precursor to the film too far uphill, by a mean 1.6 to 1.9 eV a molecule (47% to 57% of the mean size). Their spread doesn't show this error, and how it's shared among the steps is unknown.", "A random 162 steps were searched again on PET-MAD alone, about three times as hard and from another seed. In rev-vdW-DF2 its top was over 0.1 eV lower (about 14% of a typical barrier) in 24, and that much higher in 11. Only 10 of the lower ones were converged saddles that lead to the products, and those were at most 0.5 eV lower.", "As a test of the program alone, VASP made r²SCAN+rVV10 single points on the same structures for 1099 steps of smaller fragments without spin. Its barriers differed from our DFT code's by a mean 0.004 eV (0.6% of their mean size), and by at most 0.03."], "outcome": "The top is a saddle that was converged on DFT's forces, with a negative curvature along its mode. DFT relaxations from its two sides gave the structures before and after it. Those could stop at 0.05 eV/Å, so either may be a shelf and no true minimum.", "top_above_the_reactants_eV": {"rev-vdW-DF2": 0.48, "r²SCAN+rVV10": 0.53, "optB88-vdW": 0.51, "RPBE": 0.51, "range": "0.05 eV, 10% of their mean size (0.05 eV without RPBE)"}, "reaction_energy_eV": {"rev-vdW-DF2": 0.6, "r²SCAN+rVV10": 0.71, "optB88-vdW": 0.6, "RPBE": 0.52, "range": "0.19 eV, 31% of their mean size (0.11 eV without RPBE)", "signs": "agree"}, "rates": {"about": "By transition-state theory, at kT/h over the highest in free energy of the top and the two sides, with no tunnelling, diffusion or count of equivalent paths. Where two fragments meet, a constant is per site, and is to be multiplied by both coverages. The adsorbate's atoms vibrate harmonically on a rigid slab, with imaginary modes and those under 50 cm⁻¹ raised to that, which understates the entropy of what is loosely bound.", "°C": [200, 300, 400], "forward": {"rev-vdW-DF2_zero_point_change_to_the_top_eV": -0.01, "rev-vdW-DF2_prefactor_over_the_top_at_300_°C_per_s": "4.5e+12", "log10_rate_constant_per_s": {"rev-vdW-DF2": [7.6, 8.5, 9.2], "r²SCAN+rVV10": [6.4, 7.8, 8.8], "optB88-vdW": [7.4, 8.3, 9.0], "RPBE": [7.4, 8.3, 9.0], "range": [1.2, 0.7, 0.4], "range_without_RPBE": [1.2, 0.7, 0.4]}}, "backward": {"rev-vdW-DF2_zero_point_change_to_the_top_eV": 0.0, "rev-vdW-DF2_prefactor_over_the_top_at_300_°C_per_s": "6.8e+11", "log10_rate_constant_per_s": {"rev-vdW-DF2": [13.0, 12.8, 12.7], "r²SCAN+rVV10": [13.0, 13.1, 13.1], "optB88-vdW": [12.9, 12.7, 12.5], "RPBE": [11.9, 11.9, 11.9], "range": [1.1, 1.2, 1.2], "range_without_RPBE": [0.1, 0.4, 0.6]}}}, "in_rev-vdW-DF2": {"apart": {"Al(C2H5)F*": "Al to 4 Al and 1 Ti; F to 1 Al", "AlF*": "Al to 4 Al and 1 Ti", "C2H5*": "C to 1 Al"}, "along_the_path": {"before": {"eV_against_the_top_on_the_structures_mesh": -0.02, "parting_Al1–C2_Å": 2.21, "bonded": "Al to 3 Al and 1 Ti; C to 1 Al"}, "top": {"eV_against_the_top_on_the_structures_mesh": 0.0, "parting_Al1–C2_Å": 2.63, "bonded": "Al to 4 Al and 1 Ti; C to 1 Al"}, "after": {"eV_against_the_top_on_the_structures_mesh": -0.01, "parting_Al1–C2_Å": 3.04, "bonded": "Al to 4 Al and 1 Ti; C to 1 Al"}}, "at_the_top": {"bonds_to_the_slab_Å": {"Al1–Ti(s)": [2.55], "Al1–Al(s)": [2.72, 2.86, 2.96, 3.07], "C2–Al(s)": [2.08]}, "own_bonds_Å": {"C2–H3": 1.11, "C2–H4": 1.11, "C2–C5": 1.53, "C5–H6": 1.1, "C5–H7": 1.1, "C5–H8": 1.1, "Al1–F9": 1.68}, "bader_charge_e": -0.83, "bader_charges_e": {"Al1": 0.8, "C2": -0.73, "H3": 0.0, "H4": -0.01, "C5": 0.03, "H6": -0.04, "H7": -0.01, "H8": 0.0, "F9": -0.88}, "work_function_eV": {"clean": 4.3, "with_it": 4.46}, "d_band_centre_of_the_bonded_atoms_when_clean_eV": 1.23, "largest_move_of_a_slab_atom_Å": 0.28, "wavenumbers_cm-1": "44i 47 70 89 107 159 169 198 219 251 391 559 776 874 931 979 1157 1196 1362 1391 1422 1445 2884 2898 2922 2961 2983", "structure_Å": "Al1 0.00 0.00 1.28; C2 1.22 -2.09 2.31; H3 1.21 -3.20 2.39; H4 0.29 -1.80 2.84; C5 2.43 -1.53 3.06; H6 3.37 -1.93 2.66; H7 2.49 -0.43 3.00; H8 2.41 -1.79 4.13; F9 -0.26 0.50 2.86; Ti(s) -0.12 0.15 -1.27; Al(s) -1.51 -2.03 -0.07; Al(s) 1.28 2.33 -0.03; Al(s) 1.32 -2.13 0.24; Al(s) -1.49 2.33 -0.04"}}, "notes": ["In rev-vdW-DF2, r²SCAN+rVV10, optB88-vdW the top lies below the reactants or the products, so the barrier is only the rise to the higher of those."], "run_times": ["a search for a fragment's poses with the learned potential PET-MAD (93 atoms): 535 s on 16 vCPUs (Intel Xeon).", "a search for a step's saddles with the learned potential PET-MAD (93 atoms): 1,799 s on 16 vCPUs (AMD EPYC).", "rev-vdW-DF2 search for a saddle and its ends in our DFT code, with the learned potential PET-MAD choosing the steps, 2 runs (93 atoms): 308 to 437 s each on 16 vCPUs (AMD EPYC, Intel Xeon).", "rev-vdW-DF2 relaxation of a slab in our DFT code (84 atoms): 22 s on 16 vCPUs (AMD EPYC).", "rev-vdW-DF2 single point on a slab in our DFT code, with a search for lower electronic states, 3 runs (84 to 93 atoms): 16 to 228 s each on 16 vCPUs (AMD EPYC).", "r²SCAN+rVV10 single point on a slab in our DFT code, with a search for lower electronic states, 2 runs (84 to 93 atoms): 87 to 413 s each on 16 vCPUs (AMD EPYC, Intel Xeon).", "optB88-vdW single point on a slab in our DFT code, with a search for lower electronic states, 2 runs (84 to 93 atoms): 23 to 40 s each on 16 vCPUs (AMD EPYC).", "RPBE single point on a slab in our DFT code, with a search for lower electronic states, 2 runs (84 to 93 atoms): 21 to 78 s each on 16 vCPUs (AMD EPYC, Intel Xeon).", "searches for saddles and their ends with a learned potential, and not DFT (93 atoms): 35 s on one shared H100.", "rev-vdW-DF2 force constants of an adsorbate by finite differences in our DFT code, 2 runs (93 atoms): 272 to 864 s each on 16 vCPUs (AMD EPYC, Intel Xeon)."]}